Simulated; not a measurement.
{"formula": "Ca2InMoO6", "space_group": "P2_1/c", "property": "dielectric response", "method": {"name": "r²SCAN+U (U = 2.7 eV on Mo) finite displacements for the vibrations and the Born charges, by forces and Berry phases, and HSE06 perturbation theory for the electronic permittivity, at 0 K, in its magnetic order", "program": "dft", "known_error": "In our tests of this method on magnetic insulators in which HSE06 gave a value, most of them with a U, the electronic permittivity was typically 5% from the measured one (12 crystals, whose mean errors reached 10%), and the static one typically 7% (15, many measured at room temperature, whose mean errors reached 21%), but no tested crystal had a moment on a 4d or 5d metal."}, "notes": ["The indices and the reflectance, at normal incidence, hold well below the gap and above the vibrations, and the polarisability is by Clausius and Mossotti's relation. A single permittivity is a mean over directions, and the single index and the reflectance follow from the mean electronic permittivity. The principal indices are listed lowest first, and the birefringence is their spread.", "Tensors have x along a and y in the plane of a and b, and a Born tensor is that of the atom at its site's listed position, with a row for each direction of the field. An element's sites are numbered in the structure's order.", "The listed frequencies are harmonic, at Γ and transverse, with each degenerate set given once. Stability away from Γ wasn't calculated.", "The remaining notes are on the crystal's structure and ground state.", "The gap in r²SCAN+U may be too narrow, but a U on Mo or W can also open a gap in a crystal that is really a metal.", "r²SCAN+U can choose the wrong magnetic order, or give one to a crystal that really has none.", "A U can give moments to a compound with one d electron that really has none, as it does the metal SrVO₃, and VO₂, whose ions really pair."], "caution": "Some of these results are doubtful; see the notes after them.", "structure": {"cell": {"a": 5.47, "b": 5.721, "c": 9.57, "beta": 124.32}, "sites": [["Ca", "4e", 0.2618, 0.057, 0.7499], ["In", "2a", 0, 0, 0], ["Mo", "2d", 0.5, 0, 0.5], ["O", "4e", 0.153, 0.0456, 0.2594], ["O", "4e", 0.2643, 0.6828, 0.0483], ["O", "4e", 0.3746, 0.2083, 0.0614]], "relaxed_in": "r²SCAN+U (U = 2.7 eV on Mo)", "starting_structure": "a calculated one from the Alexandria database"}, "values": {"static_permittivity": 23.3, "electronic_permittivity": 4.47, "ionic_permittivity": 18.8, "refractive_index": 2.11, "principal_refractive_indices": [2.09, 2.12, 2.134], "birefringence": 0.044, "reflectance_below_the_gap": 0.128, "electronic_polarisability_Å3_per_formula_unit": 15.8, "static_permittivity_tensor": [[23.7, 0, -0.4], [0, 20.8, 0], [-0.4, 0, 25.4]], "electronic_permittivity_tensor": [[4.48, 0, -0.04], [0, 4.55, 0], [-0.04, 0, 4.39]], "born_charges_e": [{"site": "Ca", "mean": 2.43, "tensor": [[2.52, -0.2, -0.12], [-0.11, 2.45, 0.03], [0.04, 0.17, 2.32]]}, {"site": "In", "mean": 4.02, "tensor": [[3.99, -0.51, 0.52], [0.24, 4.14, 0.04], [-0.48, 0.28, 3.93]]}, {"site": "Mo", "mean": 6.41, "tensor": [[6.76, 0.15, -0.67], [0.62, 6.56, -0.13], [0.25, -0.35, 5.92]]}, {"site": "O1", "mean": -2.48, "tensor": [[-2.01, -0.1, -0.47], [-0.23, -1.69, 0.27], [-0.55, 0.28, -3.73]]}, {"site": "O2", "mean": -2.67, "tensor": [[-3.44, 1.22, 0.32], [1.28, -2.8, -0.22], [0.3, -0.13, -1.78]]}, {"site": "O3", "mean": -2.49, "tensor": [[-2.45, -0.93, 0.34], [-0.95, -3.3, 0.55], [0.33, 0.37, -1.74]]}], "infrared_active_frequencies_cm-1": [106, 107, 120, 136, 145, 146, 162, 185, 193, 201, 201, 204, 217, 249, 265, 274, 287, 306, 309, 337, 339, 359, 375, 400, 421, 430, 456, 530, 538, 555, 557, 585, 586], "permittivity_that_each_adds": [0.04, 1.58, 0.22, 0.56, 2.51, 0.16, 0.16, 0.12, 1.29, 2.41, 0.9, 0.3, 1.1, 1.0, 0.04, 0.08, 0.15, 0.6, 0.26, 1.42, 0.62, 0.01, 0.83, 0.65, 0.08, 0.03, 0.14, 0.19, 0.25, 0.38, 0.21, 0.07, 0.48], "other_optical_frequencies_cm-1": [150, 161, 169, 188, 188, 219, 224, 261, 263, 274, 299, 312, 359, 362, 420, 427, 434, 452, 528, 531, 533, 673, 756, 764], "highest_polar_longitudinal_frequency_cm-1": 760}, "ground_state": {"method": "r²SCAN+U", "program": "dft", "energy_above_hull_meV_per_atom": 20, "magnetic_order": "antiferromagnetic"}, "notes_on_the_results": {"notes": ["Those differ slightly, which adds to the error of any difference between the runs, and can by itself fail a check.", "Perturbation theory here doesn't take r²SCAN with spin, so the electronic permittivity is HSE06's, on the same structure. The field's k-mesh was a little too coarse. So HSE06's response is corrected by half of the change that PBEsol+U shows from that mesh to a converged one, since HSE06's electronic permittivity changed by about that share in our tests. Uncorrected, the mean electronic permittivity is 4.45.", "Of the 18.8 that the ions add to the mean permittivity, 2.51 comes from the vibration at 145 cm⁻¹ (kinetic energy 47% Ca, 29% O and 17% In), 2.41 from that at 201 cm⁻¹ (48% In and 39% O) and 1.58 from that at 107 cm⁻¹ (50% In, 29% O and 18% Mo). The polar vibrations' mean frequency, weighted by what each adds and taken over inverse squares, is 188 cm⁻¹.", "The lowest optical vibration's kinetic energy is 33% In, 28% O, 25% Mo and 15% Ca, and the highest one's 100% O.", "Where the gap without exact exchange is narrow or closed, as it is here, HSE06's electronic permittivity can be far off.", "The structure's symmetry forbids piezoelectricity.", "For comparison, the crystal was relaxed again and calculated wholly in PBEsol, with a U of 4.38 eV on Mo. Its volume there is 0.9% smaller. Its gap on the k-mesh is then 1.47 eV. That gives a mean electronic permittivity of 5.18 and a static one of 24.9, with the lowest vibration at 101 cm⁻¹. That relaxation, and any run in PBEsol with phonons or Berry phases, count in this record's times, but not in its values."]}, "run_times": {"this_property": ["r²SCAN+U finite-difference Γ-point phonons with their ground state (40 atoms, 32 k-points, spin-polarised): 23 min on 16 vCPUs (Intel Xeon).", "r²SCAN+U single point with Berry-phase polarisation, 31 runs (40 atoms, 45 k-points, spin-polarised): 17 s to 2.5 min each on 16 vCPUs, summing to 49 min.", "HSE06 single point (40 atoms, 12 k-points, spin-polarised): 9.7 min on 16 vCPUs (Intel Xeon).", "HSE06 DFPT permittivity and Born charges with their ground state (40 atoms, 12 k-points, spin-polarised): 46 min on 32 vCPUs (Intel Xeon).", "PBEsol+U single point, 4 runs (40 atoms, spin-polarised): from 12 s (24 k-points) to 29 s (80 k-points) on 16 vCPUs, summing to 82 s.", "PBEsol+U search for the lowest filling of the orbitals (40 atoms, 9 k-points, spin-polarised, light settings): 4.8 min on 4 vCPUs (Intel Xeon).", "PBEsol+U single point with band energies, 8 runs (40 atoms, 80 k-points, spin-polarised): from 21 s (bands at 10 k-points) to 2.0 min (bands at 61 k-points) on 16 vCPUs, summing to 9.6 min.", "PBEsol+U DFPT permittivity and Born charges with their ground state (40 atoms, 12 k-points, spin-polarised): 5.2 min on 16 vCPUs (Intel Xeon).", "PBEsol+U DFPT permittivity and Born charges with their ground state (40 atoms, 54 k-points, further k-points of its own for the field's response, spin-polarised): 4.3 min on 16 vCPUs (Intel Xeon).", "PBEsol+U relaxation (40 atoms, 24 k-points, spin-polarised, 7 steps): 36 s on 16 vCPUs (Intel Xeon).", "PBEsol+U DFPT Γ-point phonons, permittivity and Born charges with their ground state (40 atoms, 54 k-points, further k-points of its own for the field's response, spin-polarised): 20 min on 16 vCPUs (Intel Xeon).", "Together these used 57 vCPU-hours."]}}